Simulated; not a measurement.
{"formula": "Li4Zn(NH2)6", "space_group": "C222_1", "property": "infrared spectrum", "method": {"name": "r²SCAN, from the harmonic vibrations at Γ and the Born charges", "program": "dft", "known_error": "In our tests of r²SCAN on 200 measured infrared and Raman lines of 41 crystals, half of the frequencies were within 1.6% and nine in ten within 7%, soft ones worst, but no intensity was compared with a measurement."}, "notes": ["By symmetry, the optical modes are 32A, seen in Raman spectra alone; and 36B1 + 32B2 + 35B3, seen in both Raman and infrared spectra.", "Only a few kinds of bond are examined in naming a mode's motion, so it may also stretch others.", "The lines are at their harmonic, transverse frequencies. Stability away from Γ wasn't calculated. Intensities are areas, averaged over directions and for a mole of the formula as it's written. A relative one has the largest as 100, and is null where symmetry forbids the line. Brackets give the direction of the field that is absorbed. Only the main shares of the kinetic energy are given.", "Harmonic stretches of bonds to H lie several per cent above the real ones.", "The remaining notes are on the crystal's structure and ground state.", "The gap in r²SCAN is typically 20 to 30% too narrow, by our tests."], "caution": "Some of these results are doubtful; see the notes after them.", "structure": {"cell": {"a": 4.896, "b": 15.46, "c": 9.91}, "sites": [["Li", "4a", 0.0034, 0, 0], ["Li", "4b", 0, 0.3418, 0.25], ["Li", "4b", 0, 0.8409, 0.25], ["Li", "4b", 0, 0.9978, 0.25], ["Zn", "4b", 0, 0.1699, 0.25], ["N", "8c", 0.2028, 0.0867, 0.3738], ["N", "8c", 0.2387, 0.0812, 0.8683], ["N", "8c", 0.2492, 0.2529, 0.148], ["H", "8c", 0.0745, 0.2814, 0.6365], ["H", "8c", 0.0862, 0.4533, 0.3835], ["H", "8c", 0.0981, 0.4205, 0.8466], ["H", "8c", 0.1783, 0.2584, 0.0518], ["H", "8c", 0.2181, 0.1185, 0.4636], ["H", "8c", 0.2323, 0.1198, 0.9519]], "relaxed_in": "r²SCAN", "starting_structure": "a calculated one from the Materials Project"}, "values": {"infrared_active_lines": 103, "strongest_line_cm-1": 412, "its_intensity_km_per_mol": 675, "total_intensity_km_per_mol": 5227, "highest_polar_longitudinal_frequency_cm-1": 3508, "lines": [{"frequency_cm-1": 58, "symmetry": "B1 (∥ c)", "relative_intensity": 0, "raman_active": true, "kinetic_energy": "Zn 53%, N 33%"}, {"frequency_cm-1": 75, "symmetry": "A", "relative_intensity": null, "raman_active": true, "kinetic_energy": "Zn 42%, N 38%"}, {"frequency_cm-1": 76, "symmetry": "B3 (∥ a)", "relative_intensity": 0, "raman_active": true, "kinetic_energy": "Zn 74%, N 19%"}, {"frequency_cm-1": 97, "symmetry": "B1 (∥ c)", "relative_intensity": 0, "raman_active": true, "kinetic_energy": "N 39%, Zn 34%"}, {"frequency_cm-1": 103, "symmetry": "B3 (∥ a)", "relative_intensity": 0, "raman_active": true, "kinetic_energy": "Zn 34%, N 33%, Li 22%"}, {"frequency_cm-1": 116, "symmetry": "B3 (∥ a)", "relative_intensity": 0, "raman_active": true, "kinetic_energy": "N 53%, Li 26%, H 16%", "motion": "shifts NH₂ groups"}, {"frequency_cm-1": 116, "symmetry": "B1 (∥ c)", "relative_intensity": 0, "raman_active": true, "kinetic_energy": "N 42%, Zn 27%, Li 16%"}, {"frequency_cm-1": 132, "symmetry": "B1 (∥ c)", "relative_intensity": 1, "raman_active": true, "kinetic_energy": "N 58%, H 22%", "motion": "shifts NH₂ groups"}, {"frequency_cm-1": 144, "symmetry": "B1 (∥ c)", "relative_intensity": 0, "raman_active": true, "kinetic_energy": "N 55%, Li 24%, H 19%", "motion": "shifts NH₂ groups"}, {"frequency_cm-1": 151, "symmetry": "A", "relative_intensity": null, "raman_active": true, "kinetic_energy": "N 65%, H 18%, Li 17%", "motion": "shifts NH₂ groups"}, {"frequency_cm-1": 152, "symmetry": "B3 (∥ a)", "relative_intensity": 0, "raman_active": true, "kinetic_energy": "N 43%, H 32%", "motion": "shifts NH₂ groups"}, {"frequency_cm-1": 159, "symmetry": "B3 (∥ a)", "relative_intensity": 0, "raman_active": true, "kinetic_energy": "N 59%, H 26%", "motion": "shifts NH₂ groups"}, {"frequency_cm-1": 174, "symmetry": "B2 (∥ b)", "relative_intensity": 0, "raman_active": true, "kinetic_energy": "N 56%, Zn 20%, H 18%", "motion": "shifts NH₂ groups"}, {"frequency_cm-1": 187, "symmetry": "B1 (∥ c)", "relative_intensity": 0, "raman_active": true, "kinetic_energy": "N 53%, H 31%", "motion": "shifts NH₂ groups"}, {"frequency_cm-1": 189, "symmetry": "B3 (∥ a)", "relative_intensity": 0, "raman_active": true, "kinetic_energy": "N 72%, H 21%", "motion": "shifts NH₂ groups"}, {"frequency_cm-1": 192, "symmetry": "A", "relative_intensity": null, "raman_active": true, "kinetic_energy": "N 43%, Zn 31%"}, {"frequency_cm-1": 193, "symmetry": "B2 (∥ b)", "relative_intensity": 0, "raman_active": true, "kinetic_energy": "N 64%, H 18%", "motion": "shifts NH₂ groups"}, {"frequency_cm-1": 219, "symmetry": "B2 (∥ b)", "relative_intensity": 0, "raman_active": true, "kinetic_energy": "N 57%, H 22%", "motion": "shifts NH₂ groups"}, {"frequency_cm-1": 237, "symmetry": "A", "relative_intensity": null, "raman_active": true, "kinetic_energy": "N 62%, H 20%", "motion": "shifts NH₂ groups"}, {"frequency_cm-1": 238, "symmetry": "B1 (∥ c)", "relative_intensity": 0, "raman_active": true, "kinetic_energy": "N 47%, H 26%, Li 25%", "motion": "shifts NH₂ groups"}, {"frequency_cm-1": 242, "symmetry": "A", "relative_intensity": null, "raman_active": true, "kinetic_energy": "N 71%, H 22%", "motion": "shifts NH₂ groups"}, {"frequency_cm-1": 243, "symmetry": "B2 (∥ b)", "relative_intensity": 0, "raman_active": true, "kinetic_energy": "N 66%, H 27%", "motion": "shifts NH₂ groups"}, {"frequency_cm-1": 249, "symmetry": "A", "relative_intensity": null, "raman_active": true, "kinetic_energy": "N 70%, H 24%", "motion": "shifts NH₂ groups"}, {"frequency_cm-1": 249, "symmetry": "B2 (∥ b)", "relative_intensity": 0, "raman_active": true, "kinetic_energy": "N 58%, Li 24%, H 18%", "motion": "shifts NH₂ groups"}, {"frequency_cm-1": 259, "symmetry": "B3 (∥ a)", "relative_intensity": 1, "raman_active": true, "kinetic_energy": "N 65%, Li 20%", "motion": "shifts NH₂ groups"}, {"frequency_cm-1": 275, "symmetry": "B1 (∥ c)", "relative_intensity": 0, "raman_active": true, "kinetic_energy": "Li 60%, N 22%, H 16%"}, {"frequency_cm-1": 281, "symmetry": "B3 (∥ a)", "relative_intensity": 3, "raman_active": true, "kinetic_energy": "Li 67%, N 21%"}, {"frequency_cm-1": 284, "symmetry": "B1 (∥ c)", "relative_intensity": 6, "raman_active": true, "kinetic_energy": "Li 62%, N 29%"}, {"frequency_cm-1": 301, "symmetry": "B1 (∥ c)", "relative_intensity": 2, "raman_active": true, "kinetic_energy": "N 65%, H 18%, Li 17%", "motion": "shifts NH₂ groups"}, {"frequency_cm-1": 304, "symmetry": "B3 (∥ a)", "relative_intensity": 9, "raman_active": true, "kinetic_energy": "Li 64%, N 24%"}, {"frequency_cm-1": 311, "symmetry": "B3 (∥ a)", "relative_intensity": 0, "raman_active": true, "kinetic_energy": "N 55%, H 27%, Li 16%", "motion": "shifts NH₂ groups"}, {"frequency_cm-1": 319, "symmetry": "B2 (∥ b)", "relative_intensity": 0, "raman_active": true, "kinetic_energy": "N 75%", "motion": "shifts NH₂ groups"}, {"frequency_cm-1": 326, "symmetry": "B1 (∥ c)", "relative_intensity": 4, "raman_active": true, "kinetic_energy": "Li 50%, N 33%, H 15%"}, {"frequency_cm-1": 326, "symmetry": "A", "relative_intensity": null, "raman_active": true, "kinetic_energy": "N 61%, H 32%", "motion": "shifts NH₂ groups"}, {"frequency_cm-1": 328, "symmetry": "B2 (∥ b)", "relative_intensity": 0, "raman_active": true, "kinetic_energy": "N 60%, Li 22%, H 17%", "motion": "shifts NH₂ groups"}, {"frequency_cm-1": 334, "symmetry": "A", "relative_intensity": null, "raman_active": true, "kinetic_energy": "N 46%, Li 30%, H 24%", "motion": "shifts NH₂ groups"}, {"frequency_cm-1": 340, "symmetry": "B2 (∥ b)", "relative_intensity": 5, "raman_active": true, "kinetic_energy": "N 47%, Li 31%, H 20%"}, {"frequency_cm-1": 343, "symmetry": "B3 (∥ a)", "relative_intensity": 0, "raman_active": true, "kinetic_energy": "Li 43%, N 38%, H 18%"}, {"frequency_cm-1": 345, "symmetry": "B1 (∥ c)", "relative_intensity": 0, "raman_active": true, "kinetic_energy": "H 42%, N 29%, Li 27%"}, {"frequency_cm-1": 351, "symmetry": "A", "relative_intensity": null, "raman_active": true, "kinetic_energy": "N 45%, H 35%, Li 21%"}, {"frequency_cm-1": 360, "symmetry": "B3 (∥ a)", "relative_intensity": 3, "raman_active": true, "kinetic_energy": "N 40%, H 37%, Li 20%"}, {"frequency_cm-1": 360, "symmetry": "A", "relative_intensity": null, "raman_active": true, "kinetic_energy": "N 47%, Li 39%"}, {"frequency_cm-1": 361, "symmetry": "B2 (∥ b)", "relative_intensity": 3, "raman_active": true, "kinetic_energy": "Li 54%, N 23%, H 23%"}, {"frequency_cm-1": 362, "symmetry": "B1 (∥ c)", "relative_intensity": 2, "raman_active": true, "kinetic_energy": "N 34%, H 34%, Li 32%"}, {"frequency_cm-1": 377, "symmetry": "B2 (∥ b)", "relative_intensity": 0, "raman_active": true, "kinetic_energy": "H 48%, N 31%, Li 20%"}, {"frequency_cm-1": 388, "symmetry": "B3 (∥ a)", "relative_intensity": 16, "raman_active": true, "kinetic_energy": "Li 41%, N 35%, H 24%"}, {"frequency_cm-1": 390, "symmetry": "A", "relative_intensity": null, "raman_active": true, "kinetic_energy": "Li 46%, N 32%, H 21%"}, {"frequency_cm-1": 395, "symmetry": "B1 (∥ c)", "relative_intensity": 34, "raman_active": true, "kinetic_energy": "N 40%, Li 31%, H 22%"}, {"frequency_cm-1": 396, "symmetry": "B3 (∥ a)", "relative_intensity": 1, "raman_active": true, "kinetic_energy": "N 54%, H 22%, Li 15%", "motion": "shifts NH₂ groups"}, {"frequency_cm-1": 397, "symmetry": "B1 (∥ c)", "relative_intensity": 24, "raman_active": true, "kinetic_energy": "N 45%, H 28%, Li 19%"}, {"frequency_cm-1": 403, "symmetry": "B1 (∥ c)", "relative_intensity": 2, "raman_active": true, "kinetic_energy": "N 53%, Li 21%, H 19%", "motion": "stretches Zn–N"}, {"frequency_cm-1": 405, "symmetry": "B3 (∥ a)", "relative_intensity": 24, "raman_active": true, "kinetic_energy": "N 65%, Li 17%", "motion": "shifts NH₂ groups"}, {"frequency_cm-1": 411, "symmetry": "A", "relative_intensity": null, "raman_active": true, "kinetic_energy": "N 48%, Li 30%, H 17%"}, {"frequency_cm-1": 412, "symmetry": "B2 (∥ b)", "relative_intensity": 100, "raman_active": true, "kinetic_energy": "N 57%, Li 24%", "motion": "shifts NH₂ groups"}, {"frequency_cm-1": 413, "symmetry": "B1 (∥ c)", "relative_intensity": 10, "raman_active": true, "kinetic_energy": "Li 40%, N 35%, H 24%"}, {"frequency_cm-1": 427, "symmetry": "B3 (∥ a)", "relative_intensity": 22, "raman_active": true, "kinetic_energy": "H 68%, Li 20%", "motion": "turns NH₂ groups"}, {"frequency_cm-1": 428, "symmetry": "B2 (∥ b)", "relative_intensity": 3, "raman_active": true, "kinetic_energy": "N 41%, Li 36%, H 23%"}, {"frequency_cm-1": 430, "symmetry": "A", "relative_intensity": null, "raman_active": true, "kinetic_energy": "N 48%, H 30%, Li 18%"}, {"frequency_cm-1": 440, "symmetry": "B3 (∥ a)", "relative_intensity": 2, "raman_active": true, "kinetic_energy": "Li 68%"}, {"frequency_cm-1": 451, "symmetry": "B2 (∥ b)", "relative_intensity": 73, "raman_active": true, "kinetic_energy": "Li 41%, H 32%, N 27%"}, {"frequency_cm-1": 452, "symmetry": "B1 (∥ c)", "relative_intensity": 2, "raman_active": true, "kinetic_energy": "H 40%, Li 38%, N 22%"}, {"frequency_cm-1": 458, "symmetry": "B2 (∥ b)", "relative_intensity": 5, "raman_active": true, "kinetic_energy": "N 43%, H 38%, Li 19%"}, {"frequency_cm-1": 461, "symmetry": "A", "relative_intensity": null, "raman_active": true, "kinetic_energy": "N 73%", "motion": "shifts NH₂ groups"}, {"frequency_cm-1": 466, "symmetry": "B3 (∥ a)", "relative_intensity": 87, "raman_active": true, "kinetic_energy": "Li 37%, H 32%, N 29%"}, {"frequency_cm-1": 468, "symmetry": "A", "relative_intensity": null, "raman_active": true, "kinetic_energy": "H 54%, Li 23%, N 23%", "motion": "turns NH₂ groups"}, {"frequency_cm-1": 468, "symmetry": "B1 (∥ c)", "relative_intensity": 63, "raman_active": true, "kinetic_energy": "Li 46%, H 33%, N 20%"}, {"frequency_cm-1": 482, "symmetry": "B2 (∥ b)", "relative_intensity": 51, "raman_active": true, "kinetic_energy": "N 33%, H 33%, Li 30%"}, {"frequency_cm-1": 499, "symmetry": "B2 (∥ b)", "relative_intensity": 28, "raman_active": true, "kinetic_energy": "Li 56%, H 23%, N 21%"}, {"frequency_cm-1": 507, "symmetry": "A", "relative_intensity": null, "raman_active": true, "kinetic_energy": "Li 41%, H 31%, N 26%"}, {"frequency_cm-1": 534, "symmetry": "B2 (∥ b)", "relative_intensity": 4, "raman_active": true, "kinetic_energy": "Li 50%, H 40%"}, {"frequency_cm-1": 538, "symmetry": "A", "relative_intensity": null, "raman_active": true, "kinetic_energy": "H 46%, Li 40%"}, {"frequency_cm-1": 541, "symmetry": "B3 (∥ a)", "relative_intensity": 0, "raman_active": true, "kinetic_energy": "Li 66%, H 31%"}, {"frequency_cm-1": 548, "symmetry": "B1 (∥ c)", "relative_intensity": 5, "raman_active": true, "kinetic_energy": "Li 70%, H 24%"}, {"frequency_cm-1": 561, "symmetry": "B1 (∥ c)", "relative_intensity": 0, "raman_active": true, "kinetic_energy": "Li 90%"}, {"frequency_cm-1": 571, "symmetry": "B3 (∥ a)", "relative_intensity": 0, "raman_active": true, "kinetic_energy": "Li 44%, H 35%, N 20%"}, {"frequency_cm-1": 605, "symmetry": "B1 (∥ c)", "relative_intensity": 0, "raman_active": true, "kinetic_energy": "H 71%, Li 25%", "motion": "turns NH₂ groups"}, {"frequency_cm-1": 619, "symmetry": "B3 (∥ a)", "relative_intensity": 6, "raman_active": true, "kinetic_energy": "H 62%, Li 34%", "motion": "turns NH₂ groups"}, {"frequency_cm-1": 630, "symmetry": "B2 (∥ b)", "relative_intensity": 7, "raman_active": true, "kinetic_energy": "H 91%", "motion": "turns NH₂ groups"}, {"frequency_cm-1": 646, "symmetry": "A", "relative_intensity": null, "raman_active": true, "kinetic_energy": "H 93%", "motion": "turns NH₂ groups"}, {"frequency_cm-1": 660, "symmetry": "B1 (∥ c)", "relative_intensity": 19, "raman_active": true, "kinetic_energy": "H 84%", "motion": "turns NH₂ groups"}, {"frequency_cm-1": 666, "symmetry": "B2 (∥ b)", "relative_intensity": 2, "raman_active": true, "kinetic_energy": "H 89%", "motion": "turns NH₂ groups"}, {"frequency_cm-1": 672, "symmetry": "A", "relative_intensity": null, "raman_active": true, "kinetic_energy": "H 91%", "motion": "turns NH₂ groups"}, {"frequency_cm-1": 675, "symmetry": "B3 (∥ a)", "relative_intensity": 8, "raman_active": true, "kinetic_energy": "H 79%", "motion": "turns NH₂ groups"}, {"frequency_cm-1": 680, "symmetry": "B3 (∥ a)", "relative_intensity": 6, "raman_active": true, "kinetic_energy": "H 86%", "motion": "turns NH₂ groups"}, {"frequency_cm-1": 694, "symmetry": "A", "relative_intensity": null, "raman_active": true, "kinetic_energy": "H 87%", "motion": "turns NH₂ groups"}, {"frequency_cm-1": 699, "symmetry": "B1 (∥ c)", "relative_intensity": 0, "raman_active": true, "kinetic_energy": "H 84%", "motion": "turns NH₂ groups"}, {"frequency_cm-1": 704, "symmetry": "B2 (∥ b)", "relative_intensity": 51, "raman_active": true, "kinetic_energy": "H 87%", "motion": "turns NH₂ groups"}, {"frequency_cm-1": 714, "symmetry": "B1 (∥ c)", "relative_intensity": 2, "raman_active": true, "kinetic_energy": "H 81%", "motion": "turns NH₂ groups"}, {"frequency_cm-1": 724, "symmetry": "A", "relative_intensity": null, "raman_active": true, "kinetic_energy": "H 87%", "motion": "turns NH₂ groups"}, {"frequency_cm-1": 734, "symmetry": "B3 (∥ a)", "relative_intensity": 0, "raman_active": true, "kinetic_energy": "H 88%", "motion": "turns NH₂ groups"}, {"frequency_cm-1": 743, "symmetry": "B1 (∥ c)", "relative_intensity": 2, "raman_active": true, "kinetic_energy": "H 84%", "motion": "turns NH₂ groups"}, {"frequency_cm-1": 748, "symmetry": "B3 (∥ a)", "relative_intensity": 0, "raman_active": true, "kinetic_energy": "H 83%", "motion": "turns NH₂ groups"}, {"frequency_cm-1": 764, "symmetry": "B3 (∥ a)", "relative_intensity": 2, "raman_active": true, "kinetic_energy": "H 91%", "motion": "turns NH₂ groups"}, {"frequency_cm-1": 767, "symmetry": "B2 (∥ b)", "relative_intensity": 9, "raman_active": true, "kinetic_energy": "H 78%, Li 16%", "motion": "turns NH₂ groups"}, {"frequency_cm-1": 785, "symmetry": "B2 (∥ b)", "relative_intensity": 0, "raman_active": true, "kinetic_energy": "H 91%", "motion": "turns NH₂ groups"}, {"frequency_cm-1": 791, "symmetry": "A", "relative_intensity": null, "raman_active": true, "kinetic_energy": "H 88%", "motion": "turns NH₂ groups"}, {"frequency_cm-1": 803, "symmetry": "A", "relative_intensity": null, "raman_active": true, "kinetic_energy": "H 92%", "motion": "turns NH₂ groups"}, {"frequency_cm-1": 815, "symmetry": "B2 (∥ b)", "relative_intensity": 0, "raman_active": true, "kinetic_energy": "H 91%", "motion": "turns NH₂ groups"}, {"frequency_cm-1": 819, "symmetry": "B1 (∥ c)", "relative_intensity": 0, "raman_active": true, "kinetic_energy": "H 91%", "motion": "turns NH₂ groups"}, {"frequency_cm-1": 1522, "symmetry": "B3 (∥ a)", "relative_intensity": 16, "raman_active": true, "kinetic_energy": "H 92%", "motion": "bends NH₂ groups"}, {"frequency_cm-1": 1525, "symmetry": "B1 (∥ c)", "relative_intensity": 8, "raman_active": true, "kinetic_energy": "H 92%", "motion": "bends NH₂ groups"}, {"frequency_cm-1": 1526, "symmetry": "B3 (∥ a)", "relative_intensity": 0, "raman_active": true, "kinetic_energy": "H 92%", "motion": "bends NH₂ groups"}, {"frequency_cm-1": 1533, "symmetry": "A", "relative_intensity": null, "raman_active": true, "kinetic_energy": "H 93%", "motion": "bends NH₂ groups"}, {"frequency_cm-1": 1554, "symmetry": "A", "relative_intensity": null, "raman_active": true, "kinetic_energy": "H 93%", "motion": "bends NH₂ groups"}, {"frequency_cm-1": 1556, "symmetry": "B2 (∥ b)", "relative_intensity": 0, "raman_active": true, "kinetic_energy": "H 93%", "motion": "bends NH₂ groups"}, {"frequency_cm-1": 1567, "symmetry": "B1 (∥ c)", "relative_intensity": 10, "raman_active": true, "kinetic_energy": "H 93%", "motion": "bends NH₂ groups"}, {"frequency_cm-1": 1582, "symmetry": "B3 (∥ a)", "relative_intensity": 0, "raman_active": true, "kinetic_energy": "H 92%", "motion": "bends NH₂ groups"}, {"frequency_cm-1": 1583, "symmetry": "B2 (∥ b)", "relative_intensity": 3, "raman_active": true, "kinetic_energy": "H 93%", "motion": "bends NH₂ groups"}, {"frequency_cm-1": 1587, "symmetry": "B1 (∥ c)", "relative_intensity": 2, "raman_active": true, "kinetic_energy": "H 92%", "motion": "bends NH₂ groups"}, {"frequency_cm-1": 1607, "symmetry": "B2 (∥ b)", "relative_intensity": 0, "raman_active": true, "kinetic_energy": "H 93%", "motion": "bends NH₂ groups"}, {"frequency_cm-1": 1610, "symmetry": "A", "relative_intensity": null, "raman_active": true, "kinetic_energy": "H 93%", "motion": "bends NH₂ groups"}, {"frequency_cm-1": 3407, "symmetry": "B1 (∥ c)", "relative_intensity": 0, "raman_active": true, "kinetic_energy": "H 95%", "motion": "stretches N–H symmetrically"}, {"frequency_cm-1": 3407, "symmetry": "B2 (∥ b)", "relative_intensity": 0, "raman_active": true, "kinetic_energy": "H 95%", "motion": "stretches N–H symmetrically"}, {"frequency_cm-1": 3408, "symmetry": "B3 (∥ a)", "relative_intensity": 0, "raman_active": true, "kinetic_energy": "H 95%", "motion": "stretches N–H symmetrically"}, {"frequency_cm-1": 3408, "symmetry": "A", "relative_intensity": null, "raman_active": true, "kinetic_energy": "H 95%", "motion": "stretches N–H symmetrically"}, {"frequency_cm-1": 3430, "symmetry": "A", "relative_intensity": null, "raman_active": true, "kinetic_energy": "H 95%", "motion": "stretches N–H symmetrically"}, {"frequency_cm-1": 3430, "symmetry": "B2 (∥ b)", "relative_intensity": 0, "raman_active": true, "kinetic_energy": "H 95%", "motion": "stretches N–H symmetrically"}, {"frequency_cm-1": 3430, "symmetry": "B3 (∥ a)", "relative_intensity": 0, "raman_active": true, "kinetic_energy": "H 95%", "motion": "stretches N–H symmetrically"}, {"frequency_cm-1": 3430, "symmetry": "B1 (∥ c)", "relative_intensity": 1, "raman_active": true, "kinetic_energy": "H 95%", "motion": "stretches N–H symmetrically"}, {"frequency_cm-1": 3434, "symmetry": "B1 (∥ c)", "relative_intensity": 2, "raman_active": true, "kinetic_energy": "H 95%", "motion": "stretches N–H symmetrically"}, {"frequency_cm-1": 3434, "symmetry": "A", "relative_intensity": null, "raman_active": true, "kinetic_energy": "H 95%", "motion": "stretches N–H symmetrically"}, {"frequency_cm-1": 3435, "symmetry": "B2 (∥ b)", "relative_intensity": 2, "raman_active": true, "kinetic_energy": "H 95%", "motion": "stretches N–H symmetrically"}, {"frequency_cm-1": 3435, "symmetry": "B3 (∥ a)", "relative_intensity": 0, "raman_active": true, "kinetic_energy": "H 95%", "motion": "stretches N–H symmetrically"}, {"frequency_cm-1": 3475, "symmetry": "B1 (∥ c)", "relative_intensity": 0, "raman_active": true, "kinetic_energy": "H 92%", "motion": "stretches N–H antisymmetrically"}, {"frequency_cm-1": 3476, "symmetry": "B3 (∥ a)", "relative_intensity": 0, "raman_active": true, "kinetic_energy": "H 92%", "motion": "stretches N–H antisymmetrically"}, {"frequency_cm-1": 3476, "symmetry": "B2 (∥ b)", "relative_intensity": 1, "raman_active": true, "kinetic_energy": "H 92%", "motion": "stretches N–H antisymmetrically"}, {"frequency_cm-1": 3476, "symmetry": "A", "relative_intensity": null, "raman_active": true, "kinetic_energy": "H 92%", "motion": "stretches N–H antisymmetrically"}, {"frequency_cm-1": 3503, "symmetry": "B3 (∥ a)", "relative_intensity": 0, "raman_active": true, "kinetic_energy": "H 92%", "motion": "stretches N–H antisymmetrically"}, {"frequency_cm-1": 3505, "symmetry": "B1 (∥ c)", "relative_intensity": 2, "raman_active": true, "kinetic_energy": "H 92%", "motion": "stretches N–H antisymmetrically"}, {"frequency_cm-1": 3505, "symmetry": "A", "relative_intensity": null, "raman_active": true, "kinetic_energy": "H 92%", "motion": "stretches N–H antisymmetrically"}, {"frequency_cm-1": 3506, "symmetry": "B1 (∥ c)", "relative_intensity": 0, "raman_active": true, "kinetic_energy": "H 92%", "motion": "stretches N–H antisymmetrically"}, {"frequency_cm-1": 3506, "symmetry": "B3 (∥ a)", "relative_intensity": 2, "raman_active": true, "kinetic_energy": "H 92%", "motion": "stretches N–H antisymmetrically"}, {"frequency_cm-1": 3507, "symmetry": "B2 (∥ b)", "relative_intensity": 1, "raman_active": true, "kinetic_energy": "H 92%", "motion": "stretches N–H antisymmetrically"}, {"frequency_cm-1": 3508, "symmetry": "B2 (∥ b)", "relative_intensity": 0, "raman_active": true, "kinetic_energy": "H 92%", "motion": "stretches N–H antisymmetrically"}, {"frequency_cm-1": 3509, "symmetry": "A", "relative_intensity": null, "raman_active": true, "kinetic_energy": "H 92%", "motion": "stretches N–H antisymmetrically"}]}, "ground_state": {"method": "r²SCAN", "program": "dft", "energy_above_hull_meV_per_atom": 0, "magnetic_order": "none"}, "notes_on_the_results": {"notes": ["The second strongest line, at 466 cm⁻¹, is 87% as strong as the strongest, so a small error could make them change places.", "The Born charges, as means over directions and each element's atoms, are 0.93 for Li, 1.66 for Zn, −1.21 for N and 0.16 for H. A line's dipole needn't follow from the mean Born charges, since their principal values run from −1.68 to −0.93 for N."]}, "run_times": {"this_property": ["r²SCAN DFPT Γ-point phonons, permittivity and Born charges with their ground state (46 atoms, 45 k-points, further k-points of its own for the field's response): 2.1 min on 16 vCPUs (Intel Xeon)."]}}